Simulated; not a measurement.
{"formula": "VMo2", "space_group": "C2/m", "property": "plasma frequency and Fermi velocity", "method": {"name": "r²SCAN", "program": "The DFT code and BoltzTraP2 26.3.1", "known_error": "In our tests on 28 metals, its plasma frequencies missed the measured ones by 13% in the median and were mostly too high, most of all in the magnets Fe and FeSn, at 1.7 and 2.6 times the measured."}, "notes": ["BoltzTraP2 interpolated the bands from 4480 irreducible k-points. The sums over the Fermi surface are at 300 K, without spin–orbit coupling. The plasma frequency is Drude's, unscreened. All electrons are taken to have one mean free path λ, which isn't calculated. Correlations that make electrons heavier are left out."], "caution": "The crystal's structure or ground state is in some doubt; see the notes after the results.", "values": {"plasma_frequency_eV": 6.55, "rms_fermi_velocity_1e5_m_per_s": 6.81, "resistivity_times_mean_free_path_1e-16_ohm_m2": 8.22, "lowest_plasma_frequency_eV": 6.26, "highest_plasma_frequency_eV": 6.74, "resistivity_times_mean_free_path_along_best_axis_1e-16_ohm_m2": 7.76, "resistivity_times_mean_free_path_along_worst_axis_1e-16_ohm_m2": 8.9}, "structure": {"cell": {"a": 9.28, "b": 4.362, "c": 5.341, "beta": 124.88}, "sites": [["V", "4i", 0.1678, 0, 0.2546], ["Mo", "4i", 0.1666, 0, 0.7497], ["Mo", "4i", 0.4999, 0, 0.7527]], "relaxed_in": "r²SCAN", "starting_structure": "a calculated one from the Alexandria database"}, "ground_state": {"method": "r²SCAN", "program": "dft", "energy_above_hull_meV_per_atom": 8, "magnetic_order": "none"}, "notes_on_the_results": {"notes": ["The plasma frequency is 6.74 eV at 12° from a, 6.66 at 12° from the normal to the ab plane and 6.26 along b, with a root mean square of 6.55. On their own k-mesh, these sums have 0.52 states per eV and atom at the Fermi level.", "The resistivity times λ is 7.76 × 10⁻¹⁶ Ω m² at 12° from the normal to the bc plane, 8.09 at 12° from c and 8.90 along b, with a harmonic mean of 8.22.", "The remaining notes are on the crystal's structure and ground state.", "The crystal lies 8 meV per atom above another structure of this formula, one from Alexandria in space group I4/mmm."]}, "run_times": {"this_property": ["r²SCAN single point with band energies, 9 runs (6 atoms, 588 k-points): from 7 s (bands at 320 k-points) to 26 s (bands at 1,493 k-points) on 16 vCPUs, summing to 2.4 min.", "BoltzTraP2, band interpolation and Boltzmann transport, 3 runs (6 atoms, 6 bands): from 14 s (241 irreducible k-points) to 27 s (1,707 irreducible k-points) on 4 vCPUs (AMD EPYC), summing to 56 s.", "BoltzTraP2, band interpolation and Boltzmann transport (6 atoms, 6 bands, 4,480 irreducible k-points): 60 s on 32 vCPUs (AMD EPYC).", "Together these used 73 vCPU-minutes."]}}